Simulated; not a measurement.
{"formula": "C10H12FeN6O2PdS4", "space_group": "P-1", "property": "dielectric response", "method": {"name": "r²SCAN+rVV10 finite displacements for the vibrations and the Born charges, by forces and Berry phases, and HSE06 perturbation theory for the electronic permittivity, at 0 K, in its magnetic order", "program": "dft", "known_error": "In our tests of this method on magnetic insulators in which HSE06 gave a value, most of them with a U, the electronic permittivity was typically 5% from the measured one (12 crystals, whose mean errors reached 10%), and the static one typically 7% (15, many measured at room temperature, whose mean errors reached 21%), but no tested crystal was molecular or hydrogen-bonded or was made of layers or chains."}, "notes": ["Perturbation theory here doesn't take r²SCAN with spin, so the electronic permittivity is HSE06's, on the same structure.", "The remaining notes are on the crystal's structure and ground state.", "Without a U, the gap in r²SCAN+rVV10 of a compound with moments on an open d shell can be several times too narrow.", "r²SCAN+rVV10 can choose the wrong magnetic order, or give one to a crystal that really has none."], "caution": "The crystal's structure or ground state is in some doubt; see the notes after the results.", "values": {"static_permittivity": null, "electronic_permittivity": null, "ionic_permittivity": null, "refractive_index": null, "principal_refractive_indices": null, "birefringence": null, "reflectance_below_the_gap": null, "electronic_polarisability_Å3_per_formula_unit": null, "static_permittivity_tensor": null, "electronic_permittivity_tensor": null, "born_charges_e": null, "infrared_active_frequencies_cm-1": null, "permittivity_that_each_adds": null, "other_optical_frequencies_cm-1": null, "highest_polar_longitudinal_frequency_cm-1": null}, "structure": {"cell": {"a": 7.306, "b": 7.803, "c": 8.214, "alpha": 90.89, "beta": 92.73, "gamma": 69.87}, "sites": [["Fe", "1a", 0, 0, 0], ["Pd", "1h", 0.5, 0.5, 0.5], ["C", "2i", 0.0147, 0.4263, 0.3509], ["C", "2i", 0.0167, 0.3245, 0.4888], ["C", "2i", 0.2853, 0.8932, 0.3241], ["C", "2i", 0.3004, 0.1841, 0.9176], ["C", "2i", 0.3597, 0.6885, 0.8396], ["O", "2i", 0.0967, 0.2095, 0.921], ["N", "2i", 0.0023, 0.3982, 0.6373], ["N", "2i", 0.1868, 0.9537, 0.2075], ["N", "2i", 0.2233, 0.8064, 0.884], ["H", "2i", 0.0267, 0.366, 0.2301], ["H", "2i", 0.0362, 0.2739, 0.8173], ["H", "2i", 0.0296, 0.1822, 0.4793], ["H", "2i", 0.3191, 0.314, 0.8929], ["H", "2i", 0.3664, 0.1345, 0.0369], ["H", "2i", 0.3701, 0.0851, 0.824], ["S", "2i", 0.4175, 0.8179, 0.4919], ["S", "2i", 0.4465, 0.4784, 0.2166]], "relaxed_in": "r²SCAN+rVV10", "starting_structure": "a measured one from the Crystallography Open Database"}, "ground_state": {"method": "r²SCAN+rVV10", "program": "dft", "energy_above_hull_meV_per_atom": 281, "magnetic_order": "antiferromagnetic", "kind_of_order_is_decided_in_this_method": false}, "notes_on_the_results": {"notes": ["The numbers that follow are only as calculated, and are too unsure to count as results. In r²SCAN+rVV10 the least direct gap is only 0.30 eV, just under our limit of 0.3 eV, below which the response to a field may not be converged.", "Electronic permittivity ε∞, with the ions held: principal values of 2.62, 3.92 and 4.07, with a mean of 3.54. Well below the gap and above the vibrations, the mean gives a refractive index of 1.881, and the birefringence is 0.400. Light that passes straight through the layers has indices of 1.976 and 1.999, which differ by 0.023.", "Born charges in e, as means over directions, with their range over an element's sites: Fe +1.18, Pd +0.28, C +0.08 to +0.53, O −1.33, N −0.51 to −0.27, H −0.03 to +0.77, S −0.27 to −0.25.", "Static permittivity, with the ions free and the cell held: principal values of 3.20, 4.50 and 5.17, with a mean of 4.29. For a field straight across the layers the static permittivity is 3.46. Of the 0.75 that the ions add to the mean permittivity, 0.14 comes from the vibration at 172 cm⁻¹ (kinetic energy 35% O, 26% N, 16% C and 14% Fe), 0.09 from that at 225 cm⁻¹ (31% Fe, 28% N, 19% C and 12% Pd) and 0.07 from that at 119 cm⁻¹ (31% Pd, 20% N, 18% Fe, 17% S and 11% C). The polar vibrations' mean frequency, weighted by what each adds and taken over inverse squares, is 147 cm⁻¹. That leaves out those under 66 cm⁻¹, which together add only 0.03.", "Optical vibrations at Γ, without the longitudinal shift, run from 46 to 3184 cm⁻¹, and number 105. The lowest optical vibration's kinetic energy is 40% C, 23% S, 19% N and 12% H, and the highest one's 91% H. With the field that a long polar wave brings, the polar vibrations reach 3181 cm⁻¹ at most, so the highest frequency is still the 3184 of one that isn't polar.", "For comparison, the crystal was relaxed again and calculated wholly in PBEsol, with a U of 3.5 eV on Fe, without dispersion forces. Its volume there is 10.6% larger. Its gap on the k-mesh is then 1.36 eV. That gives a mean electronic permittivity of 3.44 and no firm static one, with the lowest vibration at 34 cm⁻¹. That relaxation, and any run in PBEsol with phonons or Berry phases, count in this record's times, but not in its values.", "The remaining notes are on the crystal's structure and ground state.", "Its volume ends 5% smaller than in the measured structure from which it began. The calculation leaves out thermal and zero-point expansion.", "With one of its ions in another spin state, the crystal lies about as low, and the real one may be in that state."]}, "run_times": {"this_property": ["r²SCAN+rVV10 finite-difference Γ-point phonons with their ground state (72 atoms, 56 k-points, spin-polarised): 4.0 h on 16 vCPUs (AMD EPYC).", "r²SCAN+rVV10 single point with Berry-phase polarisation, 109 runs (72 atoms, 80 k-points, spin-polarised): 84 s to 7.1 min each on 16 vCPUs, summing to 4.3 h.", "HSE06 single point (72 atoms, 12 k-points, spin-polarised): 3.2 min on 16 vCPUs (Intel Xeon).", "HSE06 DFPT permittivity and Born charges with their ground state (72 atoms, 12 k-points, further k-points of its own for the field's response, spin-polarised): 68 min on 32 vCPUs (Intel Xeon).", "PBEsol+U single point, 2 runs (72 atoms, 12 k-points, spin-polarised): 16 s each on 16 vCPUs (AMD EPYC).", "PBEsol+U search for the lowest filling of the orbitals (72 atoms, 4 k-points, spin-polarised, light settings): 16 s on 16 vCPUs (AMD EPYC).", "PBEsol+U relaxation, 3 runs (72 atoms, spin-polarised): from 19 s (12 k-points, 2 steps) to 1.7 min (12 k-points, 18 steps) on 16 vCPUs (AMD EPYC), summing to 2.8 min.", "PBEsol+U single point with band energies, 2 runs (72 atoms, 45 k-points, spin-polarised): 48 s (bands at 29 k-points) and 87 s (bands at 78 k-points) on 16 vCPUs (AMD EPYC).", "PBEsol+U DFPT Γ-point phonons, permittivity and Born charges with their ground state (72 atoms, 32 k-points, spin-polarised): 11 h on 32 vCPUs (Intel Xeon).", "Together these used 517 vCPU-hours."]}}